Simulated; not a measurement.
{"formula": "V3SnC", "space_group": "Cmcm", "property": "magnetic moments under pressure", "method": {"name": "r²SCAN, from cells of slightly less and more volume with the shape and atoms relaxed, at 0 K", "program": "dft", "known_error": "In our tests of r²SCAN on three strongly magnetic metals, the net moment's fall with pressure was within 12% of the measured one in two of them, but three times too small in YFe₂, and in 29 crystals whose d ln m/d ln V was 1 or more, another meta-GGA found no magnetic order in half, and typically differed by a factor of two in the rest."}, "notes": ["The values leave out spin–orbit coupling.", "The remaining notes are on the crystal's structure and ground state.", "r²SCAN puts grey tin, the reference for Sn, about 0.1 eV per atom too far below white tin, the metal (against the real difference in Mehl et al., arXiv:2010.07168). So a metal's formation energy can be about 0.1 eV too high for each Sn atom, as our fit to measured intermetallics also finds, with a wide scatter. That changes its energy above the hull only where elemental Sn is a competing phase."], "caution": "The crystal's structure or ground state is in some doubt; see the notes after the results.", "structure": {"cell": {"a": 3.073, "b": 11.118, "c": 8.035}, "sites": [["V", "4c", 0, 0.0227, 0.25], ["V", "8f", 0, 0.3862, 0.0472], ["Sn", "4c", 0, 0.7393, 0.25], ["C", "4a", 0, 0, 0]], "relaxed_in": "r²SCAN", "starting_structure": "a calculated one from the Alexandria database"}, "values": {"log_moment_slope_with_log_volume": 6.0, "hydrostatic_bulk_modulus_GPa": 133}, "ground_state": {"method": "r²SCAN", "program": "dft", "energy_above_hull_meV_per_atom": 59, "magnetic_order": "antiferromagnetic"}, "notes_on_the_results": {"notes": ["With 2% less and more volume (steps of 0.02 in ln V), and the shape and atoms relaxed, in the same magnetic order, the pressure changes by +2.80 and −2.53 GPa, which is a bulk modulus of 133 GPa. Each 1% of volume changes a by 0.31%, b by 0.50% and c by 0.19%.", "The integral of the spin density's size, which is 0.60 μB per atom, changes by −12.41% when squeezed and by +11.60% when stretched, so d ln m/d ln V is 6.00.", "The remaining notes are on the crystal's structure and ground state.", "DFT often gives a metal weak moments that the real one lacks, so this one's may not be real."]}, "run_times": {"this_property": ["r²SCAN relaxation in a fixed cell, 6 runs (10 atoms, 648 k-points, spin-polarised): from 28 s (2 steps) to 68 s (4 steps) on 16 vCPUs, summing to 5.1 min."]}}